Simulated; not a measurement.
{"subject": "Diffusion of one Cu adatom on Al(111) under 1.5% of biaxial compression", "series": ["Adatoms on Al(111) under 1.5% of biaxial compression, in which the adatom changes", "Cu adatoms on Al(111), under strain, in which the biaxial strain changes"], "substrate": "The cell has Al₆₄ and one adatom, in 11.11 × 11.11 Å at 60°, and is 22.4 Å high. It was cut from the fcc crystal (a = 3.990 Å in r²SCAN+rVV10), with close-packed rows along x, and its lowest 32 atoms are held. The clean slab was relaxed in each semilocal method, also from one random shake, which found nothing lower by over 0.02 eV. No other reconstruction was tried, whatever the real face does.", "method": {"r²SCAN+rVV10": "Plane-wave PAW in the DFT code, with a cutoff of 450 eV (the middle of a smooth one), 3 × 3 k-points centred on Γ, Gaussian smearing of 0.15 eV extrapolated to zero, and a dipole correction. Sites and saddles were run without spin, unless a test of each found a lower magnetic state. Each site and saddle is converged to 0.03 eV/Å on DFT's own forces, and each saddle's DFT curvature along its path is negative or nearly zero, unless a doubt says otherwise. Forces had an SCF tolerance of 1e-6 eV an atom, which is looser than the default. Each energy had the default, and the program's search for lower electronic states.", "PBEsol": "Converged in the same way at its own lattice constant (+0.6%), with a cutoff of 420 eV. Its points began at r²SCAN+rVV10's, and it had no search of its own for other sites or paths.", "RPBE": "Converged in the same way at its own lattice constant (+1.9%), with a cutoff of 420 eV. Its points began at r²SCAN+rVV10's, and it had no search of its own for other sites or paths.", "search": "The learned potential PET-MAD-S v1.6.0 and then PET-OMAD-S v1.0.0, corrected to this case's 22 r²SCAN+rVV10 points, proposed the structures. From 6 unlike places it found 2 sites and traced 1 path between sites, and 4 exchanges with one surface atom, of which DFT followed the lowest if it came within about 0.6 eV of the hops. Every energy here is DFT's, but which sites a saddle joins, and the stability of each point in other directions, rest on that corrected potential.", "left_out": "The energies have no zero-point or thermal part, and no spin–orbit coupling. The cell is neutral, and the surface has no defects but those named."}, "known_errors": ["No measurement on a strained, capped, alloyed or partly covered metal was compared. Against 87 measured barriers on flat faces, mostly of metals, r²SCAN+rVV10's median error is 26% (0.08 eV), more often too high than too low, which misses our mark of 20%. Between cases that share an adatom or a substrate and differ by over 0.1 eV, it has the right order in 169 of 186 pairs, with a mean error of 47% of the mean difference. The measurements have errors too, and those of different laboratories sometimes differ severalfold. On the 67 that all three have, the median errors are 25% in r²SCAN+rVV10, 26% in PBEsol and 19% in RPBE.", "Against 26 measured adsorption energies of metal atoms, nearly all on metals, r²SCAN+rVV10's median error is 26% (0.53 eV; always guessing the measured median gives 15%), and it binds too strongly in 21. That misses our mark of 10%.", "A harder search from other starts, begun on another potential, was made for 24 random cases of this sort. It changed none of 31 barriers by over 0.03 eV, and 2 more had a value in only one of the searches. Rearranged structures are only met by chance, and it met one over 0.1 eV below the usual search's lowest in 1 of those cases. In one its lowest site was 1.6 eV (20%) higher.", "In 15 random cases on flat metals, two more layers with a finer k-mesh and more vacuum changed barriers by a mean of 0.01 eV (2% of their mean size) and at most 0.03 eV, and adsorption energies by a mean of 0.04 eV (1% or less of their mean size) and at most 0.14 eV. In 1 case the larger cell gave no barrier. In one more the two cells' lowest sites were unlike structures, 2.8 eV apart.", "In 11 random cases on flat metals, a wider cell changed barriers by a mean of 0.01 eV (3% of their mean size) and at most 0.07 eV, and adsorption energies by a mean of 0.04 eV (1% of their mean size) and at most 0.11 eV. In one more the two cells' lowest sites were unlike structures, 1.1 eV apart."], "meanings": "An adsorption energy is from the clean slab and the free atom, and is negative where the atom binds. A barrier for hopping is the highest saddle on the lowest route that was found from the adatom's lowest site to a copy of it, less that site's energy. A structure counts as rearranged, and not as a site, if an atom of the slab has left its place, or if the adatom lies over 2 Å below where it would touch the slab from above (by covalent radii). In an exchange the adatom takes a surface atom's place, and that atom becomes the adatom. Its barrier also counts from the lowest site.", "energies_eV": {"barrier for hopping, in the easiest direction": {"r²SCAN+rVV10": 0.044, "PBEsol": 0.025, "RPBE": 0.042}, "barrier for exchange with a surface atom": {"r²SCAN+rVV10": 0.65, "PBEsol": 0.561, "RPBE": 0.553}, "adsorption energy": {"r²SCAN+rVV10": -3.052, "PBEsol": -3.131, "RPBE": -2.43}}, "agreement_between_methods": ["The barrier for hopping spans 0.019 eV among these 3 methods, or 51% of their mean size.", "The adsorption energy spans 0.701 eV among these 3 methods, or 24% of their mean size.", "Of the easiest hop and exchange, the easiest hop is lower in r²SCAN+rVV10, PBEsol and RPBE.", "They agree on the sign of each energy that more than one of them gives."], "rates_per_second": {"about": "At 25, 100, 250 and 400 °C, for crossing one copy of that saddle from the site that its barrier counts from, by transition-state theory with no tunnelling or recrossing. Every method takes r²SCAN+rVV10's prefactors, which treat the adatom alone, on a held slab, as a quantum harmonic oscillator. The prefactors haven't been checked against measurements, and an error of 0.1 eV in a barrier changes a rate 49-fold at 25 °C and 5.6-fold at 400 °C.", "hopping, in the easiest direction": {"prefactor": "2.3e12, 2.3e12, 2.3e12, 2.3e12 (from vibrations of 3.2, 3.2 and 5.1 THz at the site, and 4.4 and 5.1 THz across the saddle)", "note": "The barrier is under 3 kT from 25 °C in r²SCAN+rVV10, PBEsol and RPBE. The motion is then no longer by separate hops, and the rate is only a scale.", "r²SCAN+rVV10": "4.1e11, 5.8e11, 8.6e11, 1.1e12", "PBEsol": "8.7e11, 1.1e12, 1.3e12, 1.5e12", "RPBE": "4.5e11, 6.2e11, 9.0e11, 1.1e12", "fastest_over_slowest": "2.1, 1.8, 1.5, 1.4"}, "exchange with a surface atom": {"prefactor": "2.3e12, 2.3e12, 2.3e12, 2.3e12 (assumed to be that for hopping in the easiest direction, so these rates may be tenfold off or more)", "r²SCAN+rVV10": "2.4e1, 3.8e3, 1.3e6, 3.1e7", "PBEsol": "7.5e2, 6.1e4, 9.0e6, 1.4e8", "RPBE": "1.0e3, 7.8e4, 1.1e7, 1.7e8", "fastest_over_slowest": "44, 20, 8.6, 5.3"}}, "routes_in_r²SCAN+rVV10": {"barrier for hopping, in the easiest direction": "Routes of this height span the whole plane. On the corrected potential one of them has 2 moves, of 1.6 and 1.6 Å, and advances by (-1.4, 2.4) Å.", "barrier for exchange with a surface atom": "On the corrected potential the Al atom that is pushed out ends 2.2 Å from where the adatom was."}, "sites_and_saddles_in_r²SCAN+rVV10": {"lowest site": {"place": "an hcp hollow (above an atom of the second layer)", "nearest_neighbours_A": "3 Al at 2.38", "height_over_the_clean_slab's_outermost_atom_A": 1.68, "most_displaced_atom_of_the_slab": "Al, by 0.07 Å", "adatom's_Hirshfeld_moment_muB": 0.0, "change_in_the_work_function_eV": -0.12, "atoms_around_the_adatom_A": "Cu 0.00 0.00 0.00; Al 0.00 -1.68 -1.69; Al 1.45 0.84 -1.69; Al -1.45 0.84 -1.69; Al 2.79 -1.61 -1.68; Al 0.00 3.22 -1.68; Al -2.80 -1.61 -1.68; Al 0.00 0.00 -3.99"}, "saddle of the hop": {"energy_over_the_lowest_site_eV": 0.044, "place": "a bridge", "nearest_neighbours_A": "2 Al at 2.32, 1 Al at 2.65, 1 Al at 2.77", "height_over_the_clean_slab's_outermost_atom_A": 1.59, "most_displaced_atom_of_the_slab": "Al, by 0.22 Å", "adatom's_Hirshfeld_moment_muB": 0.0, "change_in_the_work_function_eV": -0.1, "adatom's_rough_share_of_the_motion_along_the_path": 0.91, "atoms_around_the_adatom_A": "Cu 0.00 0.00 0.00; Al 0.71 1.41 -1.70; Al -0.86 -1.32 -1.70; Al 1.93 -1.12 -1.43; Al -2.05 1.18 -1.43; Al -0.77 0.44 -3.90; Al 3.44 1.26 -1.60; Al 0.63 -3.62 -1.60; Al -0.77 3.70 -1.61; Al -3.59 -1.19 -1.61"}, "saddle of the exchange": {"energy_over_the_lowest_site_eV": 0.65, "nearest_neighbours_A": "1 Al at 2.26, 1 Al at 2.29, 1 Al at 2.43", "height_over_the_clean_slab's_outermost_atom_A": 1.36, "most_displaced_atom_of_the_slab": "Al, by 1.59 Å, with its neighbours 1 Cu at 2.26, 1 Al at 2.53 Å", "adatom's_Hirshfeld_moment_muB": 0.0, "change_in_the_work_function_eV": -0.02, "adatom's_rough_share_of_the_motion_along_the_path": 0.36, "atoms_around_the_adatom_A": "Cu 0.00 0.00 0.00; Al -0.55 -2.19 -0.04; Al 1.12 1.29 -1.52; Al -1.73 1.10 -1.31; Al 2.08 -1.28 -1.17; Al -3.07 -1.39 -1.31; Al -0.37 0.26 -3.69; Al -0.39 3.59 -1.39; Al 3.82 1.05 -1.38"}, "end of the exchange": {"nearest_neighbours_A": "1 Al at 2.41, 2 Al at 2.46, 2 Al at 2.48, 1 Al at 2.67, 1 Al at 2.68, 1 Al at 2.70", "height_over_the_clean_slab's_outermost_atom_A": -0.44, "most_displaced_atom_of_the_slab": "Al, by 1.79 Å, with its neighbours 1 Cu at 2.41, 2 Al at 2.66 Å", "place": "in the place of the atom that it pushed out", "adatom's_Hirshfeld_moment_muB": 0.0, "change_in_the_work_function_eV": 0.01, "atoms_around_the_adatom_A": "Cu 0.00 0.00 0.00; Al -1.16 -0.66 2.00; Al 1.03 -1.04 -1.98; Al -0.39 1.42 -1.98; Al 2.44 -0.20 0.40; Al 1.04 2.21 0.40; Al 0.86 -2.49 0.46; Al -1.73 1.99 0.47; Al -1.74 -1.00 -1.80; Al -1.91 -2.71 0.47; Al -3.30 -0.29 0.47; Al 2.41 1.39 -1.93; Al -0.41 -3.43 -1.89; Al -3.18 1.37 -1.89"}, "other site 1": {"energy_over_the_lowest_site_eV": 0.005, "place": "an fcc hollow (above no atom of the second layer)", "nearest_neighbours_A": "3 Al at 2.39", "height_over_the_clean_slab's_outermost_atom_A": 1.69, "most_displaced_atom_of_the_slab": "Al, by 0.08 Å", "adatom's_Hirshfeld_moment_muB": 0.0, "change_in_the_work_function_eV": -0.14, "atoms_around_the_adatom_A": "Cu 0.00 0.00 0.00; Al -1.45 -0.84 -1.70; Al 0.00 1.68 -1.70; Al 1.46 -0.84 -1.70; Al -2.78 1.61 -1.69; Al 0.00 -3.21 -1.69; Al 2.79 1.61 -1.69"}}, "clean_surface": {"work_function_eV": {"r²SCAN+rVV10": 4.22, "PBEsol": 4.18, "RPBE": 4.03}}, "free_atom": {"moment_muB": {"r²SCAN+rVV10": 1.0, "PBEsol": 1.0, "RPBE": 1.0}}, "run_times": ["r²SCAN+rVV10 relaxation of a bulk metal in the DFT code (1 atoms): 7 s on 8 vCPUs (AMD EPYC).", "r²SCAN+rVV10 relaxation of a clean slab (64 atoms): 66 s on 16 vCPUs (AMD EPYC).", "search for sites and paths on the learned potential PET-MAD-S v1.6.0 (65 atoms): 300 s on 8 vCPUs (AMD EPYC).", "r²SCAN+rVV10 single points that steer the search in the DFT code, 4 runs (65 atoms): 11 to 12 s each on one H100.", "search for sites and paths on the learned potential PET-OMAD-S v1.0.0, corrected to the DFT points so far, 4 runs (65 atoms): 139 to 477 s each on 8 vCPUs (AMD EPYC, Intel Xeon).", "r²SCAN+rVV10 points that settle a minimum, and its search for lower states, in the DFT code, 3 runs (65 atoms): 21 to 44 s each on one H100.", "r²SCAN+rVV10 points that settle a saddle, and its search for lower states, in the DFT code, 2 runs (65 atoms): 25 to 42 s each on one H100.", "r²SCAN+rVV10 single point of a clean slab, with the search for lower states, in the DFT code (64 atoms): 95 s on 16 vCPUs (AMD EPYC).", "r²SCAN+rVV10 states of a free atom in the DFT code (1 atoms): 31 s on 8 vCPUs (AMD EPYC).", "r²SCAN+rVV10 single points for the adatom's vibrations in the DFT code, 2 runs (65 atoms): 15 s each on one H100.", "PBEsol relaxation of a bulk metal in the DFT code (1 atoms): 5 s on 8 vCPUs (AMD EPYC).", "PBEsol relaxation of a clean slab, 2 runs (64 atoms): 21 to 75 s each on 16 vCPUs (AMD EPYC 9755, Intel Xeon).", "PBEsol single point of a clean slab, with the search for lower states, in the DFT code (64 atoms): 82 s on 16 vCPUs (AMD EPYC 9755).", "PBEsol states of a free atom in the DFT code (1 atoms): 11 s on 8 vCPUs (AMD EPYC).", "PBEsol points that settle a minimum, and its search for lower states, in the DFT code, 2 runs (65 atoms): 20 to 34 s each on one H100.", "PBEsol points that settle a saddle, and its search for lower states, in the DFT code, 2 runs (65 atoms): 22 to 23 s each on one H100.", "RPBE relaxation of a bulk metal in the DFT code (1 atoms): 6 s on 8 vCPUs (AMD EPYC).", "RPBE relaxation of a clean slab, 2 runs (64 atoms): 14 to 60 s each on 16 vCPUs (AMD EPYC, AMD EPYC 9755).", "RPBE single point of a clean slab, with the search for lower states, in the DFT code (64 atoms): 136 s on 16 vCPUs (AMD EPYC 9755).", "RPBE states of a free atom in the DFT code (1 atoms): 11 s on 8 vCPUs (AMD EPYC).", "RPBE points that settle a minimum, and its search for lower states, in the DFT code, 2 runs (65 atoms): 18 to 32 s each on one H100.", "RPBE points that settle a saddle, and its search for lower states, in the DFT code, 2 runs (65 atoms): 20 s each on one H100."]}